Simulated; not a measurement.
{"formula": "Zr5Sn3", "space_group": "P6_3/mcm", "property": "relaxed structure and ground state", "method": {"name": "BLYP", "program": "dft", "in_general": "The crystal is relaxed with density functional theory in a plane-wave PAW code, using BLYP, a GGA functional, with spin. DFT starts from a learned potential's guess (PET-MAD or PET-OMat) where that lies near the starting structure, and from the starting structure too where the guess goes far. A few collinear magnetic orders are tried wherever a moment survives, and the relaxation keeps the starting symmetry unless such an order lowers it. All this is at 0 K, for perfectly ordered crystals, without zero-point energy, spin–orbit coupling, a Hubbard U or long-range dispersion forces."}, "values": {"volume_Å3_per_atom": 23.89, "density_g_per_cm3": 7.06, "formation_energy_eV_per_atom": -0.392, "band_gap_eV": 0.0, "magnetic_order": "none"}, "structure": {"cell": {"a": 8.654, "c": 5.895}, "sites": [["Zr", "4d", "1/3", "2/3", 0], ["Zr", "6g", 0.249, 0, 0.25], ["Sn", "6g", 0.6115, 0, 0.25]], "relaxed_in": "BLYP", "starting_structure": "a calculated one from the Materials Project", "before_relaxation": {"space_group": "P6_3/mcm", "cell": {"a": 8.524, "c": 5.798}, "sites": [["Zr", "4d", "1/3", "2/3", 0], ["Zr", "6g", 0.2493, 0, 0.25], ["Sn", "6g", 0.6092, 0, 0.25]]}}, "notes_on_the_results": {"notes": ["Relaxed Zr₅Sn₃: space group P6_3/mcm, 16 atoms in the primitive cell, 23.89 Å³ per atom, 7.06 g/cm³", "Neighbours: Zr1 has 8 Zr (2 at 2.95 and 6 at 3.62 Å) and 6 Sn at 3.06 Å. Zr2 has 5 Sn (2 at 2.95, 1 at 3.14 and 2 at 3.18 Å) and 10 Zr (4 at 3.62, 4 at 3.65 and 2 at 3.73 Å). Sn has 9 Zr at 2.95 to 3.18 Å and 2 Sn at 3.52 Å.", "Formation energy: −0.392 eV per atom, from hcp Zr (space group P6_3/mmc) and grey Sn (space group Fd-3m).", "Magnetism: no moments. No lower state came from starting with parallel or opposed spins.", "Band gap (BLYP): none, so it is a metal. The density of states at the Fermi level, averaged over about 0.1 eV, is 0.61 per eV per atom."]}, "run_times": {"this_calculation": ["BLYP single point, 10 runs (16 atoms): from 7 s (96 k-points, light settings) to 37 s (96 k-points, spin-polarised, light settings) on 4 vCPUs (AMD EPYC), summing to 3.3 min.", "BLYP single point, 2 runs (16 atoms, 96 k-points, spin-polarised, light settings): 16 to 20 s each on 16 vCPUs (AMD EPYC).", "BLYP relaxation (16 atoms, 175 k-points, 6 steps): 18 s on 16 vCPUs (Intel Xeon).", "BLYP single point with band energies (16 atoms, 175 k-points, bands at 78 k-points): 14 s on 16 vCPUs (AMD EPYC).", "Together these used 31 vCPU-minutes."]}}